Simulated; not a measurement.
{"formula": "HfPtSn", "space_group": "F-43m", "property": "formation and cohesive energy", "units": {"formation energy": "eV per atom", "cohesive energy": "eV per atom"}, "notes": ["These energies are for 0 K, without zero-point motion, and without spin–orbit coupling unless their method names it.", "The starting structure is a calculated one from the Open Quantum Materials Database, with 3 atoms in the primitive cell.", "A method without structure_from relaxed the crystal itself. Its time sums all of its runs on this crystal, with any search of magnetic orders. A method with structure_from starts from that ground state, whose runs its time leaves out, and so does one with relaxed_again_from, which then relaxes the crystal by its own method. Runs on elements and free atoms, which many crystals share, are mostly left out too. Machines differ, so like runs' times can differ severalfold. K-points are counted before symmetry."], "notes_on_several_methods": [{"methods": ["r²SCAN in our DFT code", "r²SCAN in VASP 6.6.1", "r²SCAN+rVV10", "r²SCAN+rVV10, corrected for spin–orbit coupling", "r²SCAN, corrected for spin–orbit coupling"], "note": "In tests, the formation energies of hafnium's oxides and nitrides differed by up to 0.07 eV per atom between programs that used the same functional."}], "calculated": {"learned potentials": [{"method": "MACE-MPA-0 (a learned potential that was trained on PBE), at its own relaxed structure and not DFT's", "program": "UPET 0.3.1; MACE 0.3.16; ASE 3.30", "values": {"formation energy": -0.99}, "vCPU_hours": 0.23, "longest_run": "The learned potentials MACE-MPA-0, PET-MAD, PET-OMat and PET-OMATPES, relaxation in each (20 atoms): 33 s on 4 vCPUs (AMD EPYC)", "time_is_shared_with": ["PET-MAD", "PET-OMATPES", "PET-OMat"]}, {"method": "PET-MAD (a learned potential that was trained on r²SCAN), at its own relaxed structure and not DFT's", "program": "UPET 0.3.1; MACE 0.3.16; ASE 3.30", "values": {"formation energy": -1.077}, "vCPU_hours": 0.23, "longest_run": "The learned potentials MACE-MPA-0, PET-MAD, PET-OMat and PET-OMATPES, relaxation in each (20 atoms): 33 s on 4 vCPUs (AMD EPYC)", "time_is_shared_with": ["PET-OMATPES", "PET-OMat", "MACE-MPA-0"]}, {"method": "PET-OMat (a learned potential that was trained on PBE), at its own relaxed structure and not DFT's", "program": "UPET 0.3.1; MACE 0.3.16; ASE 3.30", "values": {"formation energy": -0.979}, "vCPU_hours": 0.23, "longest_run": "The learned potentials MACE-MPA-0, PET-MAD, PET-OMat and PET-OMATPES, relaxation in each (20 atoms): 33 s on 4 vCPUs (AMD EPYC)", "time_is_shared_with": ["PET-MAD", "PET-OMATPES", "MACE-MPA-0"]}, {"method": "PET-OMATPES (a learned potential that was trained on r²SCAN), at its own relaxed structure and not DFT's", "program": "UPET 0.3.1; MACE 0.3.16; ASE 3.30", "values": {"formation energy": -1.099}, "vCPU_hours": 0.23, "longest_run": "The learned potentials MACE-MPA-0, PET-MAD, PET-OMat and PET-OMATPES, relaxation in each (20 atoms): 33 s on 4 vCPUs (AMD EPYC)", "time_is_shared_with": ["PET-MAD", "PET-OMat", "MACE-MPA-0"]}], "the local density approximation": [{"method": "LDA", "program": "our DFT code", "notes": ["Its PAW files were made for PBE, and in tests two programs' LDA formation energies typically differed by 0.01 eV per atom, and by 0.02 in oxides."], "values": {"formation energy": -1.012}, "vCPU_hours": 0.053, "longest_run": "Our DFT code, LDA relaxation (3 atoms, 5×5×5 k-mesh, 4 steps): 5 s on 4 vCPUs (AMD EPYC)"}], "GGAs": [{"method": "AM05", "program": "VASP 6.6.1", "values": {"formation energy": -0.98}}, {"method": "BLYP", "program": "our DFT code", "values": {"formation energy": -0.932}, "vCPU_hours": 0.047, "longest_run": "Our DFT code, BLYP single point with band energies (3 atoms, 7×7×7 k-mesh, bands at 72 k-points): 6 s on 4 vCPUs (AMD EPYC)"}, {"method": "PBE", "program": "VASP 6.6.1", "values": {"formation energy": -0.964}}, {"method": "PBE", "program": "our DFT code", "values": {"formation energy": -0.959}, "vCPU_hours": 0.052, "longest_run": "Our DFT code, PBE single point (3 atoms, 5×5×5 k-mesh, spin-polarised): 5 s on 4 vCPUs (AMD EPYC)"}, {"method": "PBEsol", "program": "our DFT code", "values": {"formation energy": -0.991}, "vCPU_hours": 0.057, "longest_run": "Our DFT code, PBEsol single point (3 atoms, 5×5×5 k-mesh, spin-polarised): 5 s on 4 vCPUs (AMD EPYC)"}, {"method": "PBEsol", "program": "VASP 6.6.1", "values": {"formation energy": -0.997}}, {"method": "revPBE", "program": "our DFT code", "values": {"formation energy": -0.943}, "vCPU_hours": 0.059, "longest_run": "Our DFT code, revPBE single point with band energies (3 atoms, 7×7×7 k-mesh, bands at 72 k-points): 6 s on 4 vCPUs (AMD EPYC)"}, {"method": "RPBE", "program": "our DFT code", "values": {"formation energy": -0.937}, "vCPU_hours": 0.058, "longest_run": "Our DFT code, RPBE single point with band energies (3 atoms, 7×7×7 k-mesh, bands at 72 k-points): 6 s on 4 vCPUs (AMD EPYC)"}], "GGAs with dispersion forces": [{"method": "BEEF-vdW", "program": "VASP 6.6.1", "values": {"formation energy": -0.869}, "notes_on_the_results": {"notes": ["Its formation energy is from hcp Hf (space group P6_3/mmc), fcc Pt (space group Fm-3m, ferromagnetic in BEEF-vdW, unlike the real metal) and grey Sn (space group Fd-3m)."]}}, {"method": "optB86b-vdW", "program": "VASP 6.6.1", "values": {"formation energy": -0.962}}, {"method": "optB88-vdW", "program": "VASP 6.6.1", "values": {"formation energy": -0.964}}, {"method": "PBE+D3", "program": "our DFT code", "values": {"formation energy": -0.944}, "vCPU_hours": 0.059, "longest_run": "Our DFT code, PBE+D3 single point with band energies (3 atoms, 7×7×7 k-mesh, bands at 73 k-points): 6 s on 4 vCPUs (AMD EPYC)"}, {"method": "rev-vdW-DF2", "program": "VASP 6.6.1", "values": {"formation energy": -0.962}}, {"method": "revPBE+D3", "program": "our DFT code", "values": {"formation energy": -0.909}, "vCPU_hours": 0.053, "longest_run": "Our DFT code, revPBE+D3 single point (3 atoms, 5×5×5 k-mesh, spin-polarised): 5 s on 4 vCPUs (AMD EPYC)"}, {"method": "rVV10", "program": "VASP 6.6.1", "values": {"formation energy": -0.882}}, {"method": "vdW-DF-cx", "program": "VASP 6.6.1", "values": {"formation energy": -0.964}}, {"method": "vdW-DF2", "program": "VASP 6.6.1", "values": {"formation energy": -0.823}}, {"method": "vdW-DF3-opt2", "program": "VASP 6.6.1", "values": {"formation energy": -0.961}}, {"method": "BEEF-vdW, with its ensemble's spread", "program": "VASP 6.6.1", "relaxed_again_from": "r²SCAN", "uncertainty_of_the_calculation": {"formation energy": 0.19}, "values": {"formation energy": -0.869}}], "meta-GGAs": [{"method": "LAK", "program": "VASP 6.6.1", "values": {"formation energy": -1.001}, "notes_on_the_results": {"notes": ["Its formation energy is from hcp Hf (space group P6_3/mmc), fcc Pt (space group Fm-3m, ferromagnetic in LAK, unlike the real metal) and grey Sn (space group Fd-3m)."]}}, {"method": "MS2", "program": "VASP 6.6.1", "values": {"formation energy": -1.015}}, {"method": "OFR2", "program": "VASP 6.6.1", "notes": ["In our tests this functional took one or more elements, which it isn't run on, to energies that seem too low by over 0.1 eV per atom. A compound could do the same."], "values": {"formation energy": -1.037}}, {"method": "r²SCAN", "program": "our DFT code", "values": {"formation energy": -1.085, "cohesive energy": 6.19}, "vCPU_hours": 0.051, "longest_run": "Our DFT code, r²SCAN single point (3 atoms, 5×5×5 k-mesh, spin-polarised): 5 s on 4 vCPUs (AMD EPYC)"}, {"method": "r²SCAN", "program": "VASP 6.6.1", "values": {"formation energy": -1.093, "cohesive energy": 6.19}}, {"method": "r²SCAN", "program": "ABINIT 10.8.3", "values": {"formation energy": -1.105}}, {"method": "r²SCAN+D3", "program": "our DFT code", "values": {"formation energy": -1.086}, "vCPU_hours": 0.048, "longest_run": "Our DFT code, r²SCAN+D3 single point (3 atoms, 5×5×5 k-mesh, spin-polarised): 5 s on 4 vCPUs (AMD EPYC)"}, {"method": "r²SCAN+D4", "program": "our DFT code", "values": {"formation energy": -1.081}, "vCPU_hours": 0.048, "longest_run": "Our DFT code, r²SCAN+D4 relaxation (3 atoms, 5×5×5 k-mesh, 4 steps): 6 s on 4 vCPUs (AMD EPYC)"}, {"method": "r²SCAN+rVV10", "program": "our DFT code", "values": {"formation energy": -1.086, "cohesive energy": 6.51}, "vCPU_hours": 0.053, "longest_run": "Our DFT code, r²SCAN+rVV10 single point (3 atoms, 5×5×5 k-mesh, spin-polarised): 6 s on 4 vCPUs (AMD EPYC)"}, {"method": "SCAN", "program": "VASP 6.6.1", "values": {"formation energy": -1.236}, "notes_on_the_results": {"notes": ["Its formation energy is from hcp Hf (space group P6_3/mmc), fcc Pt (space group Fm-3m, ferromagnetic in SCAN, unlike the real metal) and grey Sn (space group Fd-3m)."]}}, {"method": "r²SCAN+rVV10, corrected for spin–orbit coupling", "program": "our DFT code", "structure_from": "r²SCAN+rVV10", "spin_orbit_shift_from": {"formation energy": "r²SCAN+rVV10+SOC in our DFT code"}, "values": {"formation energy": -1.088}, "vCPU_hours": 0.011, "longest_run": "Our DFT code, r²SCAN+rVV10+SOC single point with band energies (3 atoms, 5×5×5 k-mesh, bands at 9 k-points): 5 s on 4 vCPUs (AMD EPYC)"}, {"method": "r²SCAN, corrected for spin–orbit coupling", "program": "our DFT code", "structure_from": "r²SCAN", "spin_orbit_shift_from": {"formation energy": "r²SCAN+SOC in our DFT code"}, "values": {"formation energy": -1.087}, "vCPU_hours": 0.012, "longest_run": "Our DFT code, r²SCAN+SOC single point with band energies (3 atoms, 5×5×5 k-mesh, bands at 9 k-points): 6 s on 4 vCPUs (AMD EPYC)"}], "hybrid functionals": [{"method": "B3LYP", "program": "our DFT code", "values": {"formation energy": -1.119}, "vCPU_hours": 0.13, "longest_run": "Our DFT code, B3LYP relaxation (3 atoms, 5×5×5 k-mesh, 4 steps): 11 s on 16 vCPUs (AMD EPYC)", "notes_on_the_results": {"notes": ["Its formation energy is from hcp Hf (space group P6_3/mmc), fcc Pt (space group Fm-3m, ferromagnetic in the lowest state that our search found in B3LYP, unlike the real metal) and grey Sn (space group Fd-3m)."]}}, {"method": "HSE06", "program": "our DFT code", "values": {"formation energy": -1.157}, "vCPU_hours": 0.15, "longest_run": "Our DFT code, HSE06 relaxation (3 atoms, 5×5×5 k-mesh, 3 steps): 9 s on 16 vCPUs (AMD EPYC)", "notes_on_the_results": {"notes": ["Its formation energy is from hcp Hf (space group P6_3/mmc), fcc Pt (space group Fm-3m, ferromagnetic in the lowest state that our search found in HSE06, unlike the real metal; the moments lower it by about 40 meV per atom) and grey Sn (space group Fd-3m)."]}}, {"method": "HSE06", "program": "VASP 6.6.1", "values": {"formation energy": -1.159}, "notes_on_the_results": {"notes": ["Its formation energy is from hcp Hf (space group P6_3/mmc), fcc Pt (space group Fm-3m, ferromagnetic in the lowest state that our search found in HSE06, unlike the real metal; the moments lower it by about 40 meV per atom) and grey Sn (space group Fd-3m)."]}}, {"method": "HSE06+D3", "program": "our DFT code", "values": {"formation energy": -1.171}, "vCPU_hours": 0.14, "longest_run": "Our DFT code, HSE06+D3 relaxation (3 atoms, 5×5×5 k-mesh, 4 steps): 10 s on 16 vCPUs (AMD EPYC)", "notes_on_the_results": {"notes": ["Its formation energy is from hcp Hf (space group P6_3/mmc), fcc Pt (space group Fm-3m, ferromagnetic in the lowest state that our search found in HSE06+D3, unlike the real metal; the moments lower it by about 40 meV per atom) and grey Sn (space group Fd-3m)."]}}, {"method": "HSEsol", "program": "our DFT code", "values": {"formation energy": -1.183}, "vCPU_hours": 0.22, "longest_run": "Our DFT code, HSEsol relaxation (3 atoms, 5×5×5 k-mesh, 5 steps): 29 s on 16 vCPUs (AMD EPYC)", "notes_on_the_results": {"notes": ["Its formation energy is from hcp Hf (space group P6_3/mmc), fcc Pt (space group Fm-3m, ferromagnetic in the lowest state that our search found in HSEsol, unlike the real metal) and grey Sn (space group Fd-3m)."]}}, {"method": "PBE0", "program": "our DFT code", "values": {"formation energy": -1.179}, "vCPU_hours": 0.18, "longest_run": "Our DFT code, PBE0 single point (3 atoms, 6×6×6 k-mesh): 17 s on 16 vCPUs (Intel Xeon)", "notes_on_the_results": {"notes": ["Its formation energy is from hcp Hf (space group P6_3/mmc), fcc Pt (space group Fm-3m, ferromagnetic in the lowest state that our search found in PBE0, unlike the real metal) and grey Sn (space group Fd-3m)."]}}, {"method": "r²SCANh", "program": "our DFT code", "values": {"formation energy": -1.166}, "vCPU_hours": 0.22, "longest_run": "Our DFT code, r²SCANh relaxation (3 atoms, 5×5×5 k-mesh, 4 steps): 26 s on 16 vCPUs (Intel Xeon)", "notes_on_the_results": {"notes": ["Its formation energy is from hcp Hf (space group P6_3/mmc), fcc Pt (space group Fm-3m, ferromagnetic in the lowest state that our search found in r²SCANh, unlike the real metal) and grey Sn (space group Fd-3m)."]}}, {"method": "HSE06, corrected for spin–orbit coupling", "program": "our DFT code", "structure_from": "HSE06", "spin_orbit_shift_from": {"formation energy": "r²SCAN+SOC in our DFT code"}, "values": {"formation energy": -1.159}, "vCPU_hours": 0.16, "longest_run": "Our DFT code, HSE06+SOC single point with band energies (3 atoms, 4×4×4 k-mesh, bands at 2 k-points): 33 s on 16 vCPUs (AMD EPYC)", "notes_on_the_results": {"notes": ["Its formation energy is from hcp Hf (space group P6_3/mmc), fcc Pt (space group Fm-3m, ferromagnetic in the lowest state that our search found in HSE06, unlike the real metal; the moments lower it by about 40 meV per atom) and grey Sn (space group Fd-3m)."]}}], "the RPA": [{"method": "RPA", "program": "VASP 6.6.1", "structure_from": "r²SCAN", "qualified_as": {"formation energy": "from white Sn"}, "uncertainty_of_the_calculation": {"formation energy": 0.03, "cohesive energy": 0.13}, "notes": ["The RPA's orbitals, r²SCAN's and not PBEsol's, were chosen here partly because they matched measured energies and volumes slightly better, in tests that may have included this crystal."], "values": {"formation energy": -1.06, "cohesive energy": 6.13}}]}, "without_a_value": [{"methods": ["revTPSS in VASP"], "why": "Our set-up doesn't run it."}, {"methods": ["r²SCAN-L in VASP"], "why": "Our set-up doesn't run it."}, {"methods": ["AFQMC on cohesion, on r²SCAN in our DFT code"], "why": "Our set-up doesn't run it: AFQMC isn't set up for Hf, for want of an atomic dataset with which its Hartree–Fock and RPA parts are known to be sound."}, {"methods": ["diffusion Monte Carlo on cohesion, on r²SCAN in our DFT code"], "why": "Our set-up doesn't run it: This tool has no energy for a free atom of Hf."}]}